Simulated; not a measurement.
{"material": "amorphous In₄₀Ga₂₆Sn₂₃Zn₁₁ oxide", "family": "amorphous oxide semiconductors", "design": {"base": "In", "second": "Zn", "second_percent": 11, "third": "Sn", "third_percent": 23, "fourth": "Ga", "fourth_percent": 26}, "nominal_atomic_percent": {"Ga": 10.16, "In": 15.62, "O": 60.94, "Sn": 8.98, "Zn": 4.3}, "method": "One cell of this glass, which learned potentials quenched from the melt and DFT then relaxed. One cell's values scatter about the glass's. Springs kept the hot anions from pairing. So fast a quench leaves more disorder than a real glass has, and the composition may really crystallise or unmix. VASP then calculated the cells in r²SCAN+rVV10 at one k-point, without spin. A cell counts as relaxed if no force is over 0.15 eV/Å. A learned potential proposes how the ions follow a strain or a field, and directions in which it slides are pinned. That can leave one cell's modulus a fifth too high. The moduli are Voigt's averages, an upper bound. Neighbours are counted within 1.32 times the cation's usual distance to its three nearest anions, and their means are over the cations. The mean bond length averages each kind of bond's median. The formation energy is from the elements' crystals and molecules, whose runs had their own cutoff and k-meshes, with no correction. The electrons' responses are plain r²SCAN's. ε∞ is from our DFT code, by perturbation theory on a 3×3×3 mesh, with the cells as VASP had relaxed them. The ions' part of κ is VASP's, with Born charges from a finite field at one k-point. The spectrum is VASP's, of independent electrons on a 3×3×3 mesh, with the empty bands raised by HSE06's shift. Tauc's line is fitted where α is 30,000 to 200,000 per cm, and no gap is given where it ends well below the cells' lowest transitions. The index is at 633 nm, from our DFT code's ε∞, with that spectrum's dispersion.", "check_against_measurements": {"summary": "Against measurements on dense films and bulk glasses of oxides and oxynitrides, this method's mean error, and its root-mean-square error in a change, were: density 1% low and 5% (45 cases); Young's modulus 18% low and 21% (29 cases); index 1% high and 3% (34 cases); dielectric constant κ 3% low and 37% (76 cases); Tauc gap 13% low and 23% (31 cases, and 1 with no value). Over amorphous materials of all sorts, they were 1% high and 2% for 50 bond lengths, and 1% high and 13% for 53 coordination numbers. No formation energy or thermal conductivity was compared. Those cases had ε∞ from VASP's finite field at one k-point, so the index and κ with our DFT code's ε∞ haven't been compared with measurements.", "properties": {"density": {"bar": "met", "least_change_taken_as_resolved": "12%"}, "Young's modulus": {"bar": "missed, with an error in a change of 21% (23% among films), against a bar of 11% and 64% for predicting no change", "least_change_taken_as_resolved": "26%"}, "refractive index": {"bar": "missed, with an error in a change of 4.1% among films, against a bar of 3.5% and 19% for predicting no change", "least_change_taken_as_resolved": "7%"}, "dielectric constant κ": {"bar": "missed, with an error in a change of 37% (45% among films), against a bar of 15% and 90% for predicting no change", "least_change_taken_as_resolved": "57%"}, "mean bond length": {"bar": "missed, with an error in a change of 2.7% among films, against a bar of 2% and 22% for predicting no change", "least_change_taken_as_resolved": "4%"}, "mean coordination number": {"bar": "missed, with an error in a change of 13% (15% among films), against a bar of 10% and 69% for predicting no change", "least_change_taken_as_resolved": "17%"}}}, "atoms_in_the_cell": {"Ga": 10, "In": 16, "O": 61, "Sn": 9, "Zn": 4}, "density_g_per_cm3": 6.445, "youngs_modulus_gpa": 95.143, "mean_coordination": 5.385, "mean_bond_length_angstrom": 2.069, "formation_energy_ev_per_atom": -1.807, "static_dielectric_constant": 17.123, "refractive_index": 2.128, "bulk_modulus_gpa": 105.363, "shear_modulus_gpa": 35.251, "electronic_dielectric_constant": 4.293, "hse06_gap_between_levels_at_gamma_ev": 2.4, "failures": [], "structure_from_the_learned_potential": {"cubic_cell_side_angstrom": 10.781, "positions_angstrom": {"Ga": [[2.612, 2.935, 5.705], [3.905, 8.957, 2.323], [7.407, 1.195, 9.156], [7.394, 2.303, 3.96], [0.318, 0.568, 5.971], [8.603, 4.569, 6.169], [10.32, 2.864, 4.426], [10.241, 6.632, 8.749], [8.803, 0.252, 0.672], [5.179, 0.491, 0.236]], "In": [[2.177, 4.45, 0.874], [9.602, 3.92, 1.344], [9.008, 7.853, 5.915], [1.607, 0.664, 2.807], [4.346, 0.246, 5.311], [6.633, 9.874, 3.174], [2.689, 0.74, 8.164], [1.103, 5.896, 5.474], [8.244, 7.374, 0.584], [7.373, 6.295, 3.416], [1.441, 8.601, 0.115], [5.476, 4.472, 5.956], [7.847, 4.24, 9.227], [1.409, 8.596, 7.39], [2.991, 6.079, 8.353], [8.046, 0.144, 6.079]], "O": [[1.976, 6.272, 3.67], [1.869, 10.374, 6.511], [0.302, 10.485, 4.125], [7.496, 10.524, 8.004], [1.416, 6.532, 0.78], [0.96, 5.511, 8.822], [2.669, 8.127, 9.135], [8.672, 7.815, 8.095], [7.236, 3.484, 5.401], [8.982, 2.845, 3.15], [8.408, 10.753, 2.466], [9.017, 5.926, 9.965], [10.57, 0.757, 1.269], [6.443, 7.505, 10.124], [4.807, 7.214, 7.928], [6.076, 2.546, 2.741], [2.73, 7.156, 6.367], [1.445, 10.643, 9.709], [10.51, 8.385, 1.594], [5.184, 10.139, 1.662], [1.225, 2.114, 4.665], [2.564, 2.62, 9.237], [2.306, 9.639, 1.773], [2.152, 2.162, 1.365], [9.296, 0.892, 9.592], [8.327, 9.402, 4.691], [9.98, 9.926, 6.883], [9.465, 1.565, 5.548], [9.164, 5.925, 2.032], [4.4, 9.619, 6.798], [4.054, 4.299, 1.953], [0.167, 3.31, 10.287], [5.935, 4.718, 10.131], [5.231, 6.234, 4.693], [0.094, 8.382, 9.195], [9.422, 4.038, 7.793], [4.39, 0.003, 9.44], [10.229, 4.509, 5.181], [4.865, 2.344, 0.2], [6.526, 0.727, 4.716], [0.748, 1.737, 7.508], [1.761, 4.263, 6.658], [8.139, 6.105, 5.239], [6.479, 2.62, 8.535], [8.71, 9.307, 10.651], [7.009, 0.66, 0.069], [3.895, 3.788, 4.703], [3.486, 5.079, 10.147], [6.704, 8.115, 6.39], [10.347, 7.587, 4.133], [10.766, 7.035, 6.853], [0.582, 4.395, 2.278], [4.732, 9.087, 4.107], [4.27, 4.466, 7.607], [4.197, 7.245, 1.823], [7.962, 3.264, 0.352], [7.095, 5.279, 7.48], [3.717, 1.756, 6.619], [6.505, 5.581, 1.749], [7.644, 8.14, 2.495], [3.533, 0.94, 3.587]], "Sn": [[6.085, 3.725, 1.158], [0.991, 1.521, 10.651], [4.527, 3.429, 9.272], [9.325, 9.723, 8.806], [9.736, 9.338, 3.189], [6.782, 7.148, 8.177], [0.329, 6.534, 2.467], [0.606, 3.591, 8.234], [4.731, 7.862, 5.857]], "Zn": [[3.856, 5.836, 3.208], [5.088, 6.403, 0.334], [4.379, 9.033, 8.732], [4.048, 2.684, 3.041]]}}, "structure_relaxed_by_dft": {"cubic_cell_side_angstrom": 10.764, "positions_angstrom": {"Ga": [[2.614, 2.941, 5.689], [3.894, 8.931, 2.326], [7.389, 1.193, 9.143], [7.407, 2.274, 3.934], [0.32, 0.576, 5.945], [8.598, 4.56, 6.151], [10.317, 2.878, 4.377], [10.225, 6.611, 8.75], [8.777, 0.252, 0.687], [5.161, 0.493, 0.246]], "In": [[2.175, 4.435, 0.875], [9.581, 3.948, 1.317], [9.002, 7.85, 5.918], [1.608, 0.668, 2.799], [4.336, 0.245, 5.314], [6.62, 9.859, 3.183], [2.693, 0.731, 8.15], [1.1, 5.898, 5.464], [8.205, 7.352, 0.595], [7.338, 6.286, 3.427], [1.44, 8.584, 0.117], [5.478, 4.46, 5.944], [7.834, 4.223, 9.205], [1.404, 8.596, 7.376], [2.977, 6.067, 8.331], [8.028, 0.153, 6.08]], "O": [[1.984, 6.276, 3.663], [1.885, 10.363, 6.475], [0.311, 10.467, 4.123], [7.487, 10.491, 8.003], [1.41, 6.515, 0.777], [0.965, 5.494, 8.828], [2.659, 8.11, 9.12], [8.659, 7.796, 8.101], [7.233, 3.488, 5.359], [8.981, 2.843, 3.099], [8.386, 0.002, 2.492], [8.999, 5.895, 9.971], [10.559, 0.72, 1.283], [6.411, 7.503, 10.11], [4.795, 7.181, 7.911], [6.072, 2.534, 2.726], [2.724, 7.16, 6.342], [1.443, 10.617, 9.69], [10.506, 8.384, 1.603], [5.179, 10.114, 1.668], [1.231, 2.11, 4.646], [2.548, 2.625, 9.208], [2.303, 9.634, 1.762], [2.144, 2.158, 1.342], [9.295, 0.887, 9.584], [8.317, 9.397, 4.698], [9.98, 9.907, 6.881], [9.441, 1.574, 5.512], [9.154, 5.929, 2.038], [4.389, 9.606, 6.807], [4.059, 4.292, 1.942], [0.141, 3.298, 10.272], [5.93, 4.708, 10.099], [5.244, 6.228, 4.689], [0.093, 8.368, 9.198], [9.417, 4.029, 7.783], [4.379, 0.003, 9.424], [10.228, 4.51, 5.166], [4.852, 2.347, 0.183], [6.497, 0.726, 4.722], [0.747, 1.728, 7.486], [1.754, 4.264, 6.65], [8.146, 6.11, 5.231], [6.458, 2.611, 8.488], [8.674, 9.284, 10.646], [6.993, 0.672, 0.083], [3.894, 3.808, 4.682], [3.479, 5.076, 10.128], [6.692, 8.117, 6.39], [10.351, 7.587, 4.144], [10.752, 7.017, 6.86], [0.58, 4.38, 2.289], [4.709, 9.066, 4.111], [4.257, 4.46, 7.58], [4.189, 7.221, 1.824], [7.946, 3.242, 0.338], [7.089, 5.269, 7.463], [3.724, 1.768, 6.615], [6.522, 5.576, 1.73], [7.625, 8.132, 2.507], [3.523, 0.937, 3.59]], "Sn": [[6.074, 3.722, 1.148], [0.96, 1.507, 10.631], [4.513, 3.428, 9.246], [9.311, 9.7, 8.805], [9.722, 9.333, 3.191], [6.768, 7.133, 8.169], [0.331, 6.53, 2.471], [0.614, 3.58, 8.223], [4.72, 7.854, 5.856]], "Zn": [[3.855, 5.809, 3.224], [5.046, 6.384, 0.316], [4.377, 9.004, 8.739], [4.054, 2.673, 3.038]]}}, "run_times": ["r²SCAN response to a field in our DFT code, 4 runs (100 to 102 atoms): 26 to 31 s each on one H100."]}